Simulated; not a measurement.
{"formula": "AgVO3", "space_group": "Cm", "property": "point defect", "of": {"defect": "Fe on V's site", "site": ["V", "2a", 0.4205, 0, 0.6383]}, "method": {"name": "r²SCAN supercell at one k-point, searched from several starting structures in PBEsol, relaxed in VASP, given its energies by single points in our DFT code, corrected for its size, and set against HSE06's band edges", "program": "VASP 6.6.1 for the supercells' structures, with our DFT code for their energies, our DFT code for the band edges and the permittivity, and pydefect 0.10.1 for the correction", "known_error": "Twenty-nine levels of Ti to Cu, nearly all in tetrahedral semiconductors, were 0.2 eV from measured ones on average, but both in gaps of over 3.5 eV were 0.8 too high; formation energies were 0.5 eV off for Schottky and Frenkel pairs, nearly all in halides, and a like calculation of neutral oxygen vacancies was 0.8 eV off. All those tests but the oxygen vacancies' had VASP's energies for the supercells, and not our DFT code's. The cells weren't relaxed again in our DFT code, which would usually change the energies only slightly. A capture's relaxation and emission peak are more sensitive to that."}, "notes": ["The remaining notes are on the crystal's structure and ground state.", "r²SCAN puts Cu's and Ag's filled d levels too high, so such a compound's gap is typically 0.8 to 1.5 eV too narrow, and can close."], "caution": "Some of these results are doubtful; see the notes after them.", "values": {"host_band_gap_eV": 2.85, "stable_charges": [0, -1, -2], "further_charges_may_be_stable": true, "transition_levels": [{"charges": "0/-1", "above_valence_band_eV": 1.49, "below_conduction_band_eV": 1.37}, {"charges": "-1/-2", "above_valence_band_eV": 2.01, "below_conduction_band_eV": 0.84}], "formation_energy_with_fermi_level_at_valence_band_top_eV": {"+3": 2.31, "0": 1.61, "-1": 3.09, "-2": 5.1}, "formation_energy_with_fermi_level_in_mid_gap_eV": 1.61, "growth_for_these_energies": {"chemical_potentials_from_elements_at_0_K_eV": {"Fe": -2.71, "V": -6.1}, "in_equilibrium_with": ["elemental Ag", "solid AgV₃O₈ from the Materials Project", "solid Fe₂V₄O₁₃ from the Materials Project"]}, "unpaired_electrons": {"0": 3, "-1": 4, "-2": 5}, "capture_of_a_carrier": {"charge_before": -1, "captures": "hole", "zero_phonon_line_eV": 1.49, "relaxation_energy_eV": null, "mean_phonon_energy_meV": null, "huang_rhys_factor": null, "classical_barrier_to_nonradiative_capture_eV": null, "emission_peak_if_radiative_eV": null, "emission_width_at_300_K_eV": null}}, "structure": {"cell": {"a": 18.106, "b": 3.553, "c": 8.012, "beta": 104.64}, "sites": [["Ag", "2a", 0, 0, 0], ["Ag", "2a", 0.0988, 0, 0.7311], ["Ag", "2a", 0.2973, 0, 0.9079], ["Ag", "2a", 0.5508, 0, 0.3697], ["V", "2a", 0.2294, 0, 0.4303], ["V", "2a", 0.4205, 0, 0.6383], ["V", "2a", 0.6772, 0, 0.0944], ["V", "2a", 0.8719, 0, 0.3021], ["O", "2a", 0.1428, 0, 0.4645], ["O", "2a", 0.2005, 0, 0.1529], ["O", "2a", 0.2894, 0, 0.6247], ["O", "2a", 0.3601, 0, 0.3651], ["O", "2a", 0.4279, 0, 0.8517], ["O", "2a", 0.5129, 0, 0.6302], ["O", "2a", 0.5852, 0, 0.104], ["O", "2a", 0.6712, 0, 0.8814], ["O", "2a", 0.7389, 0, 0.3607], ["O", "2a", 0.8126, 0, 0.1024], ["O", "2a", 0.8989, 0, 0.575], ["O", "2a", 0.9587, 0, 0.27]], "relaxed_in": "r²SCAN", "starting_structure": "a calculated one from the Materials Project"}, "ground_state": {"method": "r²SCAN", "program": "our DFT code", "energy_above_hull_meV_per_atom": 0, "magnetic_order": "none"}, "notes_on_the_results": {"notes": ["Charges from +3 to −3 were calculated, in a supercell of 80 atoms whose images lie 10.5 Å apart. There, at one mean-value k-point, away from Γ, VASP relaxed 35 defect structures with PBEsol, and then, with r²SCAN, the best at each charge that the defect held. A relaxation stops, often at its first step in the second functional, once it is predicted to gain under 4 meV more in the first or 8 meV in the second, and that gain is counted. One that runs out of steps may have up to 50 meV left. The size correction (after Kumagai and Oba) uses a static permittivity of 11 to 22 by axis. Of three sites it is on the one that is lowest at a charge of −3, by 0.06 and 0.24 eV in PBEsol. Its other charges were started only there, and on another site its levels may differ. Of the four sites that V has, only three were calculated.", "Aligned by the mean electrostatic potential, HSE06's valence-band top lies 0.70 eV below r²SCAN's, and its conduction-band bottom 0.45 eV above r²SCAN's, whose gap is 1.70 eV with the supercell's settings. Unless it is said below, a deep level stays put while those edges move, so its depth changes by that edge's shift.", "The formation energies and levels are from single points in our DFT code with r²SCAN, at the same k-point, on the structures that VASP relaxed: the perfect cell's and the defect's at charges of +3, +1, 0, −1, −2 and −3. The elements' energies are our DFT code's too, as the chemical potentials are. The structures, the spins, the orbitals that decide which states count and the relaxation that follows a capture are VASP's. So are r²SCAN's own gap and band edges above, and the energy by which the perfect crystal traps a carrier, which therefore compares only roughly with the energies here.", "No positive state was found to be stable in the gap (though the crossing (+3/0) lies only 0.23 eV inside the valence band).", "At a charge of −2, with five unpaired electrons and 81% of the atoms' spin on one Fe, it has 4 O at 1.84 to 1.97 Å, where V had 4 O at 1.68 to 1.86 Å. At a charge of −1, with four unpaired electrons and 83% of the atoms' spin on one Fe, it has 6 O at 1.76 to 2.14 Å, where V had 5 O at 1.68 to 2.19 Å. At a charge of 0, with three unpaired electrons and 77% of the atoms' spin on one Fe, it has 6 O at 1.73 to 2.09 Å, where V had 5 O at 1.68 to 2.19 Å.", "By these energies the crystal can't form from O₂ at 1000 K and 1 bar (−1.10 eV for O), so the growth that needs the least of that gas is taken, whether or not it is the best.", "At a charge of −1 the defect can capture a hole from the valence-band top, which frees 1.49 eV. The energy that the atoms then give to phonons is uncertain, since before they move the captured carrier may lie partly in a band, so it isn't given, and nor is what follows from it. Any error in HSE06's gap passes into these energies. Transitions within Fe's own d or f shells weren't calculated. The hole is taken from its band's edge, though by this method it first traps itself in this crystal, by perhaps 0.25 eV, which would lower the zero-phonon line by as much.", "Where Fe has a partly filled d or f shell, its levels are less sure, since r²SCAN misplaces such a shell. At a charge of +3 a state with two unpaired electrons lay lowest in PBEsol, but had some of its charge in a band. So the one that was kept, with no unpaired electrons, may be an excited state, and that charge more stable than it seems.", "These further numbers aren't settled. A state at a charge of +1 isn't counted, since a carrier is too loosely held for this method to be trusted on its energy. If it is counted, then by r²SCAN's own states, at +3, +1, 0, −1, −2 and −3, (+1/0) lies 0.06 eV above the valence-band top. A carrier in a wide orbital is counted from its band edge there, and moves with it from r²SCAN to HSE06. The energy of so spread a hole depends on the cell. At its one k-point, the perfect crystal's highest filled level lies 0.00 eV below the valence-band top.", "With the Fermi level at the valence-band top, the formation energy is 9.62 eV at a charge of −3. By these runs that charge is never stable, and in a larger cell the defect may not keep it.", "With the Fermi level less than 0.30 eV below the conduction-band bottom its energy is below zero, so it would form until it had pushed the Fermi level back.", "At a charge of +3, where it isn't stable, the last carriers may be the band's own, which only so small a cell holds near the defect. Only the nearest neighbours are listed, so longer bonds may be left out. In such a compound of V, HSE06's gap may be too wide as well as too narrow, and the levels' depths err with it. The edges' error also passes into the formation energies of charged states, and of those with a shallow or localised carrier."]}, "run_times": {"this_property": ["Our DFT code, r²SCAN single point, 8 runs: from 25 s (20 atoms, 60 k-points) to 3.0 min (80 atoms, 1 k-point, spin-polarised, charged cell) on 4 vCPUs, summing to 13 min.", "Our DFT code, HSE06 single point with band energies (20 atoms, 60 k-points, bands at 4 k-points): 3.6 min on 16 vCPUs (AMD EPYC).", "Our DFT code, r²SCAN single point with band energies (20 atoms, 96 k-points, bands at 4 k-points): 27 s on 4 vCPUs (AMD EPYC).", "Our DFT code, r²SCAN DFPT Γ-point phonons, permittivity and Born charges with their ground state (20 atoms, 80 k-points, further k-points of its own for the field's response): 7 s on one H100 GPU.", "pydefect, finite-size charge corrections, 42 runs: 2 to 3 s each on 4 vCPUs, summing to 1.8 min.", "Its runs, timed or not, include those on the perfect crystal, and any on an element, but not those behind its hull of competing phases."]}}